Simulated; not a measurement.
{"formula": "CaIn2P2", "space_group": "P6_3/mmc", "property": "Seebeck coefficient against doping and temperature", "of": {"carriers": "electrons"}, "method": {"name": "Boltzmann equation at a constant relaxation time, on r²SCAN's bands with spin–orbit coupling", "program": "The DFT code and BoltzTraP2 26.3.1", "known_error": "In our tests on 18 doped crystals with gaps under 1 eV in r²SCAN, it missed 76 measured coefficients by 24 μV/K in the median, and nine in ten by under 100. Our checks add no k-points between the lines that a note describes, so a value can occasionally be off by several times what they show, above all where many bands cross near an edge, as in a supercell."}, "notes": ["Each mass is that of one parabolic band with as many electrons and the same conductivity or Seebeck coefficient. Those are of the electrons alone, and count the undoped crystal's own among them.", "The values without an axis are for grains of all orientations side by side.", "While one sign of carrier conducts, the coefficient depends on how the relaxation time changes with energy, and not on its length. The second set of values has scattering in proportion to the density of states, which in doped crystals missed measurements by more, nearly always falling short, and sometimes had the wrong sign.", "Doping only moves the Fermi level in the static crystal's bands, which is crude at 10²¹ per cm³. Phonon drag and polarons are left out, and whether the crystal can be so doped or so heated isn't calculated."], "caution": "Some of these results are doubtful; see the notes after them.", "structure": {"cell": {"a": 4.048, "c": 17.479}, "sites": [["Ca", "2a", 0, 0, 0], ["In", "4f", "1/3", "2/3", 0.1701], ["P", "4f", "1/3", "2/3", 0.6027]], "relaxed_in": "r²SCAN", "starting_structure": "a measured one from the Crystallography Open Database"}, "values": {"net_doping_per_cm3": [1e+18, 1e+19, 1e+20, 1e+21], "seebeck_coefficient_microvolt_per_K": {"300 K": [-425, -233, -85, -57], "600 K": [-539, -344, -179, -98], "900 K": [-529, -436, -257, -130]}, "seebeck_coefficient_with_scattering_by_density_of_states_microvolt_per_K": {"300 K": [-373, -183, -36, -21], "600 K": [-458, -263, -85, -19], "900 K": [-297, -322, -139, -29]}, "seebeck_coefficient_by_axis_microvolt_per_K": {"a": {"300 K": [-425, -233, -87, -67], "600 K": [-549, -355, -194, -109], "900 K": [-606, -456, -278, -141]}, "c": {"300 K": [-425, -233, -82, -29], "600 K": [-525, -330, -156, -65], "900 K": [-414, -402, -221, null]}}, "conductivity_over_relaxation_time_1e18_per_ohm_m_s": {"300 K": [0.097, 0.96, 8.3, 57], "600 K": [0.083, 0.82, 7.4, 54], "900 K": [0.079, 0.69, 6.5, 50]}, "conductivity_over_relaxation_time_by_axis_1e18_per_ohm_m_s": {"a": {"300 K": [0.082, 0.81, 7.1, 63], "600 K": [0.072, 0.72, 6.6, 60], "900 K": [0.071, 0.65, 6.2, 56]}, "c": {"300 K": [0.13, 1.2, 11, 45], "600 K": [0.1, 1.0, 8.9, 43], "900 K": [0.095, 0.77, 6.9, 39]}}, "undoped_seebeck_coefficient_microvolt_per_K": {"600 K": 89, "900 K": 60}, "undoped_seebeck_coefficient_with_scattering_by_density_of_states_microvolt_per_K": {"600 K": 405, "900 K": 330}, "undoped_seebeck_coefficient_by_axis_microvolt_per_K": {"a": {"600 K": -344, "900 K": -264}, "c": {"600 K": 347, "900 K": 274}}, "undoped_conductivity_over_relaxation_time_1e18_per_ohm_m_s": {"600 K": 0.0015, "900 K": 0.042}, "undoped_conductivity_over_relaxation_time_by_axis_1e18_per_ohm_m_s": {"a": {"600 K": 0.00083, "900 K": 0.025}, "c": {"600 K": 0.0028, "900 K": 0.075}}, "undoped_carriers_of_each_sign_per_cm3": {"600 K": 7600000000000000.0, "900 K": 2.5e+17}, "fermi_level_above_the_conduction_band_bottom_eV": {"300 K": [-0.06, 0.0, 0.12, 0.33], "600 K": [-0.19, -0.07, 0.08, 0.31], "900 K": [-0.35, -0.17, 0.02, 0.28]}, "conductivity_mass_in_electron_masses": {"300 K": [0.29, 0.29, 0.34, 0.49], "600 K": [0.34, 0.34, 0.38, 0.52], "900 K": [0.41, 0.41, 0.44, 0.56]}, "seebeck_mass_in_electron_masses": {"300 K": [0.59, 0.59, 0.64, 1.9], "600 K": [0.71, 0.72, 0.86, 1.7], "900 K": [0.98, 1.0, 1.1, 1.7]}, "highest_power_factor_over_relaxation_time_1e10_W_per_m_K2_s": {"300 K": 19, "600 K": 52, "900 K": 86}, "doping_at_that_power_factor_per_cm3": {"300 K": 9e+20, "600 K": 1e+21, "900 K": 1e+21}, "seebeck_coefficient_at_that_power_factor_microvolt_per_K": {"300 K": -62, "600 K": -98, "900 K": -130}, "with_a_coefficient_of_at_least_100_microvolt_per_K": {"highest_power_factor_over_relaxation_time_1e10_W_per_m_K2_s": {"300 K": 6.4, "600 K": 52}, "doping_at_that_power_factor_per_cm3": {"300 K": 4e+19, "600 K": 9e+20}, "seebeck_coefficient_at_that_power_factor_microvolt_per_K": {"300 K": -135, "600 K": -101}}, "gap_of_these_bands_eV": 0.84}, "ground_state": {"method": "r²SCAN", "program": "dft", "energy_above_hull_meV_per_atom": 0, "magnetic_order": "none"}, "notes_on_the_results": {"notes": ["The undoped crystal's own electrons and holes change the coefficient by 10 μV/K or more up to 10¹⁸ per cm³ at 900 K, and the second set's often at heavier doping and lower temperature too. Those values hang on the gap, and on giving electrons and holes the same relaxation time. r²SCAN usually makes a gap too narrow. HSE06 gives these bands a gap of 1.12 eV.", "The bands have a gap of 0.84 eV, against a gap of 0.84 eV without spin–orbit coupling.", "The sums count the calculated bands' states within 1.2 eV of the band edges, with BoltzTraP2's limit on the Fermi function's argument (fd._FD_XMAX) set to 60. For the second set, our script finds the mean squared velocity at each energy in bins of 0.005 meV, on up to eight randomly shifted k-meshes.", "BoltzTraP2 interpolated the bands from 212 k-points that symmetry leaves distinct, and misses further points near the edges by about 2 meV. The crystal's lattice planes lie up to 17.5 Å apart, so each k-point near a band edge was put on a line of 12 across the zone, at right angles to those planes. As a check, the sums were repeated with lines of half as many, and with a Fourier series that is smoother from one line to the next, each time with other random shifts. That changes the given tables of Seebeck coefficients and conductivities by 5% or less, with a coefficient's size taken as at least 86 μV/K and at most 500. Any that it changes by over 5%, or doesn't give, is null, as is an axis's coefficient wherever its conductivity is. So is any mass or power factor that rests on one, or itself changes by over 10%, or whose best doping isn't settled.", "The undoped values hang on the gap, and the coefficient above all on the assumption that electrons and holes have the same relaxation time. At 600 K they hold only for a perfect crystal, since a real one's defects can outnumber so few carriers. At 300 K so few carriers cross the gap that they aren't given.", "The highest power factor is sought among the dopings of 10¹⁷ to 10²¹ per cm³ that give the coefficient the carriers' own sign, and leave the Fermi level within 0.5 eV of the gap. At 600 and 900 K it is still rising at one of those limits. At 300 and 600 K its coefficient is under 100 μV/K in size, so the carriers' own conduction of heat would leave a poor thermoelectric.", "The remaining notes are on the crystal's structure and ground state.", "At its size, the gap in r²SCAN is typically 20 to 40% too narrow, by our tests, and can be under half the real one."]}, "run_times": {"this_property": ["r²SCAN+SOC single point with band energies, 3 runs (10 atoms, 98 k-points): from 10 s (bands at 18 k-points) to 34 s (bands at 76 k-points) on 16 vCPUs (AMD EPYC), summing to 62 s.", "r²SCAN+SOC single point with band energies (10 atoms, 98 k-points, bands at 136 k-points): 4.4 min on 4 vCPUs (Intel Xeon).", "BoltzTraP2, band interpolation and Boltzmann transport, 3 runs (10 atoms, 11 bands): from 10 s to 13 s (both of those: 212 irreducible k-points) on 4 vCPUs (AMD EPYC), summing to 35 s.", "Together these used 36 vCPU-minutes."]}}